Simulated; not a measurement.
{"material": "amorphous SiO₂/largely crystalline HfO₂ with an oxide layer of 75% Gd and 25% Ca", "family": "dipole layers between amorphous silica and largely crystalline hafnia", "design": {"dopant": "Gd", "codopant": "Ca", "share": 25}, "added_cations_1e14_per_cm2": {"Ca": 1.81, "Gd": 5.44}, "method": "Learned potentials made this structure. NEP89 quenched the two films, and PET-MAD relaxed them, and then, with every mass set to 25 u, melted the middle of the stack at 5000 K, held it at 3200 K for 4.5 ps, cooled it to 1400 K in 9 ps and then to 100 K, and relaxed it. r²SCAN in VASP at 420 eV (PAW, Γ point, dipole correction) then relaxed it for up to 12 steps, towards 0.12 eV/Å. Atoms tagged 0 stayed where the potentials put them, and those tagged 2 moved as one body. A threshold shift is the vacuum step of a blank, which is the same stack with a layer of HfO₂, less this stack's. The learned potential is poor for open 4f shells, so it melted Y in place of Gd, and only the DFT relaxation tells the two apart. There Gd is trivalent, with its 4f electrons held in the core, so their levels are left out of the gap. Our DFT code has no PAW file of Eu, Gd or Yb with 4f in the core, so VASP calculated these cells. The undoped ones are our DFT code's.", "check_against_measurements": "This method missed its check: for six elements, differences between mean shifts were 0.32 V off, where 0.25 was allowed and predicting no change gives 0.44. That supports a large change's direction, and not its size. The other quantities are unchecked. No measured shift was compared for Ca. Measured with Gd alone, in other stacks: about −0.35 V from a cap of unknown dose, though +0.11 V without the gate's silicon overlayer (Caraveo-Frescas et al., Applied Physics Letters, 2012).", "limits": "There is no silicon channel, gate metal or fixed charge, and the layer was put at the interface by hand. The potentials have no explicit long-range electrostatics. PET-MAD's energies favour large dipoles more than r²SCAN's do, so it probably exaggerates differences between layers. The slab's free faces can set its gap. The melt's height is fixed by an assumed volume for each oxide, which the added thickness mostly repeats.", "note": "This is one small glass. Its step scatters from glass to glass by 0.6 to 1.2 V, depending on the layer, so only the mean of many is a prediction. A state's shares are of its weight inside VASP's PAW spheres, and another division would give other shares.", "zero_of_the_shifts": "The blank only adds HfO₂ to HfO₂, which should shift nothing, yet its vacuum step lies 0.26 ± 0.05 V from that of the stack with no layer, for an unknown cause. So the zero of these shifts is unsure by about that much, and those from the blank were mostly more negative than the measured ones.", "threshold_shift_of_all_cells_V": {"mean": -0.67, "standard_error": 0.079, "cells": 127, "mean_from_the_stack_with_no_layer": -0.409}, "r2SCAN": {"vacuum_step_hafnia_less_silica_eV": -0.113, "slab_gap_eV": 4.149, "highest_filled_state_shares": {"O": 0.95, "Si": 0.0, "Hf": 0.05, "Gd": 0.0, "Ca": 0.0}, "lowest_empty_state_shares": {"O": 0.31, "Si": 0.09, "Hf": 0.35, "Gd": 0.22, "Ca": 0.03}, "threshold_shift_V": -0.655, "largest_force_left_eV_per_angstrom": 0.09, "dopants": {"Ca": {"effective_coordination_number": 4.68, "oxygen_bond_angstrom": 2.356, "share_of_its_oxygens_on_Si": 0.82, "share_of_its_oxygens_on_Hf": 0.36}, "Gd": {"effective_coordination_number": 5.47, "oxygen_bond_angstrom": 2.286, "share_of_its_oxygens_on_Si": 0.18, "share_of_its_oxygens_on_Hf": 0.86}}, "Si_O_Si_bridges": 43, "oxygens_on_one_Si": 10, "O_O_bonds": 0}, "structure_from_the_learned_potentials": {"cell_angstrom": [10.5, 10.5, 29.0], "elements": "O Si Si O O Si Si O O Si O O O O O O Si Si O O O O O Si O O O O O Si O O Si Si Si O O O O O Si O Si O O Si O Si O O O O O O Si Si Si O Si O Si O O O O O Si Si Si O O O O O Hf O O O O O Hf O Hf O Hf O O O O Hf O O O O O Hf O Hf Hf O Hf O O Hf Hf O O O O Hf O O Hf O O Hf Hf O Hf Hf O Hf Hf O O O Hf O O O O Hf O Hf O O Hf Hf O O O O O O Gd O O O Gd O Gd O Gd O Gd O O Ca O Ca O Gd O", "tags": "1000100101101101111100110000111110100111001011001001100111001011001001112222122121212212112222211222212112121122122112121111112121122112221111111111111111111111111", "positions_angstrom": [[2.989, 1.356, 9.881], [0.858, 0.258, 6.497], [0.683, 7.931, 6.149], [0.767, 7.976, 7.779], [9.156, 1.384, 11.877], [5.648, 7.048, 6.403], [1.409, 3.101, 6.562], [1.594, 5.472, 12.725], [6.904, 7.275, 5.351], [5.965, 1.959, 14.588], [0.78, 7.836, 11.766], [8.52, 2.298, 8.024], [6.819, 1.852, 13.169], [6.992, 10.107, 11.891], [2.857, 6.079, 7.869], [1.947, 0.254, 12.006], [0.962, 6.268, 11.488], [7.521, 1.158, 11.88], [8.662, 7.8, 11.198], [2.249, 9.186, 9.836], [10.346, 3.455, 6.304], [1.143, 9.414, 5.615], [4.826, 5.508, 12.538], [10.004, 8.76, 11.426], [4.306, 6.373, 5.748], [8.108, 4.556, 6.803], [7.948, 8.412, 7.436], [8.141, 2.042, 5.551], [9.722, 9.52, 12.814], [7.853, 2.77, 9.448], [9.99, 5.66, 11.08], [1.936, 6.212, 10.21], [5.543, 6.264, 11.364], [8.178, 8.204, 5.815], [5.838, 9.355, 10.975], [1.36, 10.481, 8.02], [1.685, 6.778, 5.621], [3.088, 1.854, 16.424], [6.369, 9.355, 9.443], [4.406, 10.063, 11.087], [8.206, 0.493, 6.105], [6.148, 6.028, 7.552], [9.988, 2.794, 11.513], [6.993, 0.261, 7.2], [9.405, 4.241, 15.659], [2.85, 10.429, 10.731], [1.627, 2.932, 8.149], [8.802, 3.104, 6.628], [10.171, 9.396, 9.918], [5.395, 8.51, 7.133], [6.852, 3.969, 9.054], [9.009, 3.421, 10.378], [4.638, 6.153, 9.965], [9.749, 0.4, 6.619], [2.838, 5.842, 6.275], [2.148, 2.704, 9.644], [8.548, 6.259, 10.613], [7.134, 5.759, 11.249], [6.639, 9.308, 7.868], [1.596, 1.596, 5.929], [3.387, 3.111, 15.435], [2.412, 4.269, 5.989], [5.778, 7.88, 11.65], [7.064, 1.714, 10.397], [9.667, 7.594, 5.626], [8.064, 9.692, 5.11], [3.197, 5.623, 9.418], [0.899, 9.18, 8.87], [7.376, 5.182, 8.12], [8.405, 6.084, 9.007], [0.957, 2.729, 10.767], [3.15, 4.006, 9.89], [4.524, 6.547, 22.079], [4.194, 8.296, 23.89], [3.045, 10.047, 23.464], [7.002, 4.797, 23.843], [2.857, 1.185, 19.834], [9.447, 8.3, 23.887], [7.045, 10.05, 21.884], [1.184, 5.455, 16.203], [0.381, 1.297, 22.357], [2.339, 6.432, 18.451], [5.638, 4.796, 22.365], [2.644, 9.883, 17.866], [3.048, 3.046, 23.461], [1.75, 4.802, 23.84], [10.307, 2.969, 17.975], [7.051, 6.541, 21.882], [10.484, 4.518, 20.141], [6.496, 1.363, 18.58], [4.521, 3.047, 22.071], [4.52, 10.049, 22.079], [9.772, 6.55, 22.074], [1.749, 1.297, 23.83], [9.446, 4.802, 23.89], [3.938, 9.991, 19.677], [7.34, 6.224, 17.029], [8.301, 6.547, 23.467], [5.636, 1.299, 22.368], [9.444, 1.293, 23.885], [8.299, 3.048, 23.472], [4.498, 8.29, 16.114], [1.796, 3.051, 21.877], [0.896, 4.901, 18.317], [3.829, 10.204, 16.128], [7.051, 3.047, 21.886], [6.834, 2.91, 15.62], [9.772, 3.051, 22.082], [0.006, 1.388, 20.243], [8.795, 2.577, 16.471], [9.766, 10.047, 22.069], [7.005, 8.296, 23.836], [0.355, 4.793, 14.323], [1.796, 10.044, 21.876], [1.8, 6.546, 21.877], [9.267, 2.934, 19.837], [1.029, 8.244, 18.57], [4.19, 1.301, 23.889], [9.194, 9.859, 16.729], [3.048, 6.546, 23.465], [5.278, 8.262, 20.12], [3.919, 2.952, 19.931], [3.982, 6.705, 19.856], [0.2, 8.455, 16.628], [5.258, 10.257, 18.08], [2.37, 10.042, 14.888], [0.387, 4.801, 22.362], [4.885, 6.416, 18.054], [1.752, 8.299, 23.834], [2.74, 8.378, 19.888], [0.011, 8.511, 20.255], [8.299, 10.046, 23.466], [7.002, 1.301, 23.844], [9.232, 10.083, 19.938], [7.797, 0.848, 17.095], [4.192, 4.793, 23.884], [0.385, 8.3, 22.359], [5.634, 8.298, 22.365], [10.298, 6.569, 18.352], [5.132, 2.827, 18.338], [4.711, 4.822, 20.301], [7.784, 3.255, 18.27], [8.004, 1.242, 19.913], [5.313, 1.231, 20.301], [6.353, 8.118, 17.516], [9.703, 6.428, 14.146], [8.147, 9.157, 18.508], [4.06, 4.456, 16.116], [0.8, 0.348, 13.79], [10.48, 10.278, 18.346], [1.544, 1.428, 18.171], [8.029, 8.552, 15.752], [9.354, 6.628, 16.331], [2.396, 3.596, 18.785], [6.072, 4.544, 17.292], [2.107, 3.453, 14.495], [5.484, 0.56, 15.212], [3.345, 3.964, 12.528], [9.951, 1.017, 15.654], [8.064, 8.033, 13.535], [10.207, 3.392, 12.97], [3.271, 6.474, 16.431], [4.539, 2.744, 14.256]]}, "structure_after_r2SCAN": {"cell_angstrom": [10.5, 10.5, 29.0], "elements": "O Si Si O O Si Si O O Si O O O O O O Si Si O O O O O Si O O O O O Si O O Si Si Si O O O O O Si O Si O O Si O Si O O O O O O Si Si Si O Si O Si O O O O O Si Si Si O O O O O Hf O O O O O Hf O Hf O Hf O O O O Hf O O O O O Hf O Hf Hf O Hf O O Hf Hf O O O O Hf O O Hf O O Hf Hf O Hf Hf O Hf Hf O O O Hf O O O O Hf O Hf O O Hf Hf O O O O O O Gd O O O Gd O Gd O Gd O Gd O O Ca O Ca O Gd O", "tags": "1000100101101101111100110000111110100111001011001001100111001011001001112222122121212212112222211222212112121122122112121111112121122112221111111111111111111111111", "positions_angstrom": [[3.044, 1.329, 9.824], [0.858, 0.258, 6.497], [0.683, 7.931, 6.149], [0.767, 7.976, 7.779], [9.128, 1.253, 11.69], [5.648, 7.048, 6.403], [1.409, 3.101, 6.562], [1.561, 5.406, 12.718], [6.904, 7.275, 5.351], [5.852, 1.834, 14.416], [0.779, 7.812, 11.749], [8.52, 2.298, 8.024], [6.796, 1.784, 13.05], [6.979, 10.026, 11.839], [2.857, 6.079, 7.869], [1.908, 0.267, 11.899], [0.96, 6.243, 11.488], [7.497, 1.075, 11.778], [8.686, 7.782, 11.126], [2.277, 9.152, 9.791], [10.346, 3.455, 6.304], [1.143, 9.414, 5.615], [4.822, 5.426, 12.484], [10.011, 8.75, 11.426], [4.306, 6.373, 5.748], [8.108, 4.556, 6.803], [7.948, 8.412, 7.436], [8.141, 2.042, 5.551], [9.686, 9.503, 12.8], [7.822, 2.746, 9.429], [10.011, 5.622, 11.026], [1.975, 6.187, 10.238], [5.55, 6.195, 11.331], [8.178, 8.204, 5.815], [5.806, 9.291, 10.952], [1.36, 10.481, 8.02], [1.685, 6.778, 5.621], [2.995, 1.673, 16.218], [6.35, 9.314, 9.43], [4.396, 10.025, 11.081], [8.206, 0.493, 6.105], [6.148, 6.028, 7.552], [9.976, 2.663, 11.409], [6.993, 0.261, 7.2], [9.202, 4.089, 15.425], [2.857, 10.407, 10.683], [1.627, 2.932, 8.149], [8.802, 3.104, 6.628], [10.193, 9.415, 9.926], [5.395, 8.51, 7.133], [6.852, 3.969, 9.054], [8.983, 3.384, 10.355], [4.669, 6.106, 9.92], [9.749, 0.4, 6.619], [2.838, 5.842, 6.275], [2.176, 2.662, 9.615], [8.569, 6.234, 10.594], [7.151, 5.734, 11.227], [6.639, 9.308, 7.868], [1.596, 1.596, 5.929], [3.246, 2.924, 15.226], [2.412, 4.269, 5.989], [5.757, 7.816, 11.618], [7.01, 1.66, 10.316], [9.667, 7.594, 5.626], [8.064, 9.692, 5.11], [3.207, 5.602, 9.411], [0.899, 9.18, 8.87], [7.376, 5.182, 8.12], [8.414, 6.073, 8.987], [0.952, 2.664, 10.691], [3.159, 3.977, 9.869], [4.329, 6.381, 21.786], [3.999, 8.13, 23.596], [2.85, 9.881, 23.171], [6.808, 4.631, 23.55], [2.69, 1.03, 19.561], [9.252, 8.134, 23.594], [6.85, 9.884, 21.591], [1.0, 5.249, 16.003], [0.187, 1.131, 22.064], [2.154, 6.273, 18.226], [5.443, 4.63, 22.072], [2.508, 9.699, 17.632], [2.853, 2.881, 23.168], [1.556, 4.636, 23.547], [10.11, 2.868, 17.767], [6.856, 6.375, 21.589], [10.295, 4.368, 19.905], [6.329, 1.2, 18.341], [4.326, 2.881, 21.778], [4.325, 9.884, 21.786], [9.578, 6.385, 21.781], [1.554, 1.131, 23.537], [9.251, 4.636, 23.597], [3.75, 9.831, 19.422], [7.164, 6.079, 16.828], [8.106, 6.381, 23.174], [5.441, 1.133, 22.075], [9.249, 1.127, 23.592], [8.105, 2.882, 23.179], [4.381, 8.162, 15.865], [1.601, 2.885, 21.584], [0.725, 4.742, 18.121], [3.741, 10.054, 15.933], [6.857, 2.882, 21.592], [6.652, 2.79, 15.477], [9.577, 2.885, 21.788], [-0.177, 1.243, 19.977], [8.625, 2.461, 16.313], [9.571, 9.881, 21.776], [6.81, 8.131, 23.542], [0.202, 4.648, 14.18], [1.601, 9.878, 21.583], [1.605, 6.381, 21.584], [9.067, 2.783, 19.625], [0.86, 8.082, 18.34], [3.996, 1.136, 23.596], [9.048, 9.728, 16.526], [2.853, 6.38, 23.172], [5.088, 8.1, 19.829], [3.744, 2.782, 19.662], [3.784, 6.548, 19.601], [0.051, 8.312, 16.413], [5.081, 10.126, 17.825], [2.259, 9.926, 14.722], [0.192, 4.635, 22.069], [4.658, 6.285, 17.794], [1.558, 8.133, 23.541], [2.563, 8.22, 19.653], [-0.185, 8.34, 19.995], [8.104, 9.88, 23.173], [6.807, 1.135, 23.551], [9.076, 9.94, 19.697], [7.643, 0.714, 16.852], [3.998, 4.627, 23.591], [0.191, 8.135, 22.066], [5.439, 8.132, 22.072], [10.147, 6.416, 18.131], [4.935, 2.611, 18.076], [4.562, 4.655, 19.988], [7.59, 3.103, 18.085], [7.846, 1.079, 19.661], [5.142, 1.059, 20.032], [6.181, 7.977, 17.342], [9.587, 6.273, 13.906], [7.995, 9.041, 18.271], [3.854, 4.31, 15.863], [0.762, 0.462, 13.723], [10.328, 10.1, 18.126], [1.35, 1.276, 17.887], [7.884, 8.43, 15.555], [9.175, 6.491, 16.116], [2.228, 3.452, 18.54], [5.854, 4.413, 17.116], [1.94, 3.173, 14.288], [5.373, 0.404, 14.966], [3.293, 3.897, 12.425], [9.867, 0.937, 15.58], [7.921, 7.992, 13.374], [10.17, 3.176, 12.889], [3.08, 6.365, 16.164], [4.416, 2.588, 14.045]]}, "run_times": ["melt and quench of 2 cells with the learned potential PET-MAD, 64 runs (163 atoms): 2,271 to 5,568 s each on 4 vCPUs (AMD EPYC, Intel Xeon).", "r²SCAN relaxation in VASP, 127 runs (163 atoms): 936 to 10,244 s each on 16 vCPUs (AMD EPYC, Intel Xeon).", "HSE06 single point in VASP, 4 runs (163 atoms): 1,462 to 2,427 s each on 16 vCPUs (AMD EPYC, Intel Xeon)."]}